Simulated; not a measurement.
{"formula": "Cu4ZrTe4", "space_group": "I-42m", "property": "spin–orbit splittings at the band edges", "method": {"name": "r²SCAN with spin–orbit coupling", "program": "dft", "known_error": "In our tests on 11 semiconductors with no atom heavier than tellurium, r²SCAN's split-off energies were typically 5% under the measured ones (in Carrier and Wei, arXiv:cond-mat/0403409), while its gaps are usually too narrow, and its spin splittings have had only one test against measurement (Sakano et al., arXiv:1205.3005)."}, "notes": ["The bands, and so the gap, were made self-consistent with spin–orbit coupling, with no atom moved.", "Coordinates of k are in the reciprocal axes of the conventional cell.", "The remaining notes are on the crystal's structure and ground state.", "r²SCAN+rVV10 puts Cu's and Ag's filled d levels too high, so such a compound's gap is typically 0.6 to 1.1 eV too narrow, and can close."], "structure": {"cell": {"a": 5.987, "c": 12.25}, "sites": [["Cu", "4c", 0, 0.5, 0], ["Cu", "4e", 0, 0, 0.2343], ["Zr", "2a", 0, 0, 0], ["Te", "8i", 0.2355, 0.2355, 0.3716]], "relaxed_in": "r²SCAN+rVV10", "starting_structure": "a calculated one from the Alexandria database"}, "values": {"r²SCAN_gap_without_the_coupling_eV": 1.33, "r²SCAN_gap_with_the_coupling_eV": 1.26, "valence_top_at": "Γ", "conduction_bottom_at": "zone-boundary point k = (0, 0, 1)", "valence_split_off_energy_eV": 0.2, "valence_spin_splitting_meV": 0, "valence_spin_splitting_coefficient_α_eV_Å": "under 0.05", "conduction_spin_splitting_meV": 0, "conduction_spin_splitting_coefficient_α_eV_Å": 0.06}, "ground_state": {"method": "r²SCAN+rVV10", "program": "dft", "energy_above_hull_meV_per_atom": 58, "magnetic_order": "none"}, "notes_on_the_results": {"notes": ["Without the coupling, the valence edge at Γ has three levels within 187 meV. With it, the second pair of levels there lies 100 meV lower than the first, and the third 313 meV lower. That fits one threefold level which the crystal field has split, with a split-off energy of 203 meV, though the levels' orbitals weren't examined.", "Without the coupling, the conduction edge isn't a threefold level that lies clear of the other bands, so it gets no split-off energy.", "Spins at the valence edge: the band's two branches lie within 1 meV of each other. Near Γ they have no splitting that is linear in k, or one with a coefficient under 0.05 eV Å. The fit gives about 0.006, which is too small to be resolved here.", "Spins at the conduction edge: the band's two branches lie within 1 meV of each other. Near the zone-boundary point k = (0, 0, 1) they part by 2αk, with a linear coefficient α of 0.06 eV Å across [0 0 1] and next to nothing along it. The spins turn the opposite way to k as k goes round the point, in Dresselhaus's pattern. Their component along any one axis makes up at most 50% of their squared length, with each direction of k weighted by its splitting squared. Rashba's pattern makes up 0% of the spins' squared length, with the same weights."]}, "run_times": {"this_property": ["r²SCAN single point, 2 runs (9 atoms): 8 s (75 k-points) and 16 s (200 k-points) on 4 vCPUs (AMD EPYC).", "r²SCAN single point with band energies, 2 runs (9 atoms, 75 k-points): 13 s (bands at 18 k-points) and 23 s (bands at 49 k-points) on 4 vCPUs (AMD EPYC).", "r²SCAN+SOC single point with band energies (9 atoms, 75 k-points, with a search for the band edges over many further k-points): 36 s on 16 vCPUs (AMD EPYC).", "Together these used 14 vCPU-minutes."]}}